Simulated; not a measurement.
{"formula": "LaAgAu4", "space_group": "F-43m", "property": "orbital make-up of the electronic states", "method": {"name": "r²SCAN, with Löwdin's projections of the states", "program": "our DFT code", "known_error": "In our tests on 61 crystals, our DFT code and VASP agreed within 0.05 eV on a centre and 1 point on a share nine times in ten, but another choice of orbitals often changes a share by 10 to 60% of itself, and typically moves a centre by 0.1 eV, or by 0.3 for an early metal's d and 0.7 for a metal's p."}, "notes": ["Our DFT code projects the states on free atoms' orbitals, made orthogonal by Löwdin's method, and our own script averages over energy, so counts and shares are approximate.", "A shell's centre is the mean energy of the middle 80% of its filled states, over all its element's atoms, and its marks are the means around their 10% and 90% points. Its count includes its share of the bonds, so a formally empty shell has one too.", "Energies are from the Fermi level, and states are counted down to −12 eV, or −17 for La 5d. A shell may have gaps between its marks, so its centre is a mean and needn't be a level. Weight in a distant band can pull a mark far out, and the centre too.", "Densities of states are of both spins, and are converged to about 5%, except beside narrow peaks and in dips. Those at the Fermi level are averaged over about 0.1 eV, so beside a steep edge they take in its tail.", "The d shell of La is wide enough to take in part of the neighbours' states, so its weight in the filled states and at the Fermi level can be too high.", "The f shell of La is empty in the free atom, so its count is mixed in from other states, and its weight in the filled states and at the Fermi level depends much on the projection.", "These states are calculated without spin–orbit coupling, which would split Au 5d."], "caution": "Some of these results are doubtful; see the notes after them.", "values": {"filled_shells": {"La 5d": {"electrons_per_atom": 2.3, "centre_eV": -3.13, "lower_mark_eV": -6.4, "upper_mark_eV": -0.2}, "La 4f": {"electrons_per_atom": 0.2, "centre_eV": -2.81, "lower_mark_eV": -5.9, "upper_mark_eV": -0.2}, "Ag 4d": {"electrons_per_atom": 9.9, "centre_eV": -4.58, "lower_mark_eV": -5.6, "upper_mark_eV": -3.7}, "Au 5d": {"electrons_per_atom": 9.7, "centre_eV": -4.84, "lower_mark_eV": -6.5, "upper_mark_eV": -3.1}}, "states_at_the_fermi_level_per_eV_per_atom": 0.51, "mean_states_per_eV_per_atom_in_ranges_from_the_fermi_level": {"−1.5 to 0 eV": 0.29, "−0.3 to 0 eV": 0.58, "0 to 0.3 eV": 0.45, "0 to 1.5 eV": 0.38}, "shares_at_the_fermi_level_percent": {"La 5d": 36, "Au 5d": 20, "La 4f": 4, "the rest": 41}, "states_at_the_fermi_level_per_eV_per_atom_of_its_element": {"La 5d": 1.09, "La 4f": 0.11, "Ag 4d": 0.014, "Au 5d": 0.15}}, "structure": {"cell": {"a": 7.892}, "sites": [["La", "4a", 0, 0, 0], ["Ag", "4c", 0.25, 0.25, 0.25], ["Au", "16e", 0.6242, 0.6242, 0.6242]], "relaxed_in": "r²SCAN", "starting_structure": "a calculated one from the Alexandria database"}, "ground_state": {"method": "r²SCAN", "program": "our DFT code", "energy_above_hull_meV_per_atom": 66, "magnetic_order": "none"}, "notes_on_the_results": {"notes": ["Within 1.5 eV of the Fermi level the density of states, per eV and atom and averaged over about 0.1 eV, is highest (0.88) at the upper end of that range. Within 1.5 eV of the Fermi level it is lowest (0.16) at −1.20 eV.", "The rest of the states lies in shells that aren't named, such as most elements' outer s, or in no orbital, as between the atoms. At the Fermi level it is so large that the named shells are a poor description. Most metals' empty p shells aren't projected on, so their neighbours' counts and shares take in part of that weight."]}, "run_times": {"this_property": ["Our DFT code, r²SCAN single point with density of states (6 atoms, 8×8×8 k-mesh, 15×15×15 k-mesh for the density of states): 79 s on 4 vCPUs (Intel Xeon)."]}}